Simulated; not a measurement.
{"film": "amorphous In–Zn oxide (In:Zn = 1:1)", "defect": "one H in an oxygen vacancy", "method": "Plane-wave PAW DFT in VASP 6.6.1, with the potentials In_d, Ga_d_GW, Zn, O and H, at 450 eV, in a periodic amorphous cell of about 72 metal atoms, made self-consistent at the one k-point (¼, ¼, ¼). Each run begins with a rough one in PBEsol, which in a charged cell gives a BRMIX warning, as it starts from neutral atoms. Every run is a single point at a structure that r²SCAN relaxed in our DFT code, in a cell that a learned potential had quenched. A defect's structure is a minimum from a search about one site. It needn't be the lowest there, nor its charge the stable one. The cell has one defect for about 100 O, and a uniform background cancels any charge. Its O are matched to the perfect film's by the least movement, which also names any vacant site, and a distance from the defect is from the nearest of that site and its H. r²SCAN and LAK are meta-GGAs, and HSE06 is a screened hybrid. A shift is a core electron's binding energy, as XPS sees it, less its element's mean in the perfect cell. An initial-state shift has no hole, and is that of the depth of r²SCAN's 1s level, for the metals too. A shift with the hole comes from the cost in total energy of taking an electron from one atom's O 1s, In 3d, Ga 2p or Zn 2p shell and out of the cell, while the valence electrons relax, without spin, and the atoms and the other core electrons are held. That cost less the 1s level's depth is set against its mean over eight O, or two atoms of that metal, drawn at random from the perfect cell, and the difference is added to the initial-state shift. A defect's cell is aligned with the perfect one on the levels of the half of the atoms that lie furthest from the defect. The atoms described are any hydroxyl's O, the nearest metal to any H on metal and, where electrons are trapped, the nearby metal or pair of metals whose spheres gain most s electrons in r²SCAN. Beside an H, those must also match the metals that hold the electrons in our DFT code. If that leaves no O or no metal, the most changed one is added, which is that within 4 Å whose 1s level the defect moves most, up or down. In, Ga and Zn count as bonded to O within 2.65, 2.35 and 2.5 Å, and to H within 2.45, 2.2 and 2.25, and H to O within 1.3.", "film's_making": "The film is modelled by 7 cubic, periodic and stoichiometric cells of 162 atoms, with no surface and no hydrogen of their own. A learned potential cooled each from a melt, at 10 K/ps from 1,900 to 700 K, at no pressure. 5 more of this film's cells were dropped for beginning to crystallise. r²SCAN relaxed the cells to zero pressure, though a cube keeps a shear stress of about 1 GPa, and aged them: it put a vacancy (neutral, and +2) or a proton at each O, or a hydride beside each metal atom, relaxed, undid that and relaxed again, and kept any form that was over 0.04 eV lower with no O–O or metal–metal bond. A wider search can still find lower ones. A sputtered or ALD film isn't made so, and its structure may differ.", "known_errors": "An initial-state shift can have the wrong sign beside a defect: in our first 450 or so defects, r²SCAN's hole added 0.4 to 1.0 eV at a hydroxyl, and took 0.3 to 1.0 eV from a metal with trapped electrons, 0.2 ± 0.1 from a hydride's metal and 0.1 ± 0.2 from an O beside a vacancy. Beside a charged defect that was alone, with no free carriers, the shifts would be roughly 0.2 eV higher for each positive charge and lower for each negative one, which can be 100% of them, and that isn't added. The few drawn atoms leave the zero of the shifts with a hole unsure by about 0.04 eV, or 8% of a shift of 0.5 eV. In five defects' cells, a cutoff of 600 eV or four k-points moved r²SCAN's shifts by at most 0.01 eV, or 2% of their mean size. Between gases, such shifts were within about 5% of those of PySCF with all electrons, though each metal had only two or three gases. No larger cell was tried, and no second code has repeated a film.", "lab_check": "Against hydroxyls' measured O 1s shifts in eight crystalline hydroxides and oxyhydroxides, r²SCAN's were 14% (0.16 eV) off on average, mostly too small, which passes our bar of 25%. LAK's and HSE06's were 12% off. In amorphous InGaZnO₄, ZnGa₂O₄ and ZnAl₂O₄, seven separations of O 1s from a metal's line, less the same in that metal's own oxide, were 92% (0.23 eV) off in r²SCAN, which misses that bar, though the sources themselves scatter by 0.1 to 0.3 eV. The shifts of metal–metal bonds in GaSe and InSe had the right sign and were 33% too small, but are too few for a test. No shift at a vacancy or a hydride was checked.", "series": "XPS shifts: single H atoms in oxygen vacancies in amorphous In–Zn oxide (In:Zn = 1:1)", "cell": {"name": "cell 4, site 161", "atoms_with_no_defect": "In36 Zn36 O90", "side_Å": 12.76, "film's_density_g/cm³": 6.32}, "charge": "+1", "hydrogen_is": "H on metal", "metals_about_the_vacant_site_in_the_perfect_film": "InZn3", "atoms_within_4_Å_of_the_defect_or_described_below,_by_their_numbers_in_this_cell,_xyz_in_Å": "the vacant site: 0.05 0.49 -0.08; H 161: 0.00 0.00 0.00; Zn 53: -0.46 -0.41 1.51; Zn 45: 0.16 -0.76 -1.59; Zn 64: 1.44 2.01 -0.54; O 158: -0.31 2.81 -0.40; O 137: 0.55 0.99 -2.40; Zn 54: -1.88 2.25 0.65; O 99: 2.09 -1.38 1.04; O 120: -1.68 -1.41 -1.80; O 96: -1.84 0.92 1.99; In 21: -1.25 2.04 -2.33; O 150: -0.92 -2.48 1.48; O 110: 1.70 -1.97 -1.59; In 33: 0.86 -2.95 0.31; O 136: -2.79 1.60 -1.01; Zn 37: -3.09 -0.32 -1.11; O 147: 3.14 1.06 -1.07; O 74: 0.33 -0.76 3.26; O 72: 2.50 2.77 0.96; In 35: 3.43 -1.05 -0.58", "about_this_form": ["The film doesn't go back once this defect is undone, so its changes include a lasting rearrangement."], "atoms": [{"line": "O 1s of atom 137", "is": "the most changed O within 4 Å", "neighbours_(and_how_many_O_each_metal_has)": "Zn at 1.97 Å (3 O), In at 2.08 Å (5 O), In at 2.11 Å (5 O), Zn at 2.30 Å (5 O)", "from_the_defect_Å": 2.43, "in_the_perfect_film": "Zn at 2.04 Å (5 O), In at 2.06 Å (5 O), In at 2.09 Å (5 O), Zn at 2.10 Å (5 O)", "moved_from_there_Å": 0.41, "initial-state_shift_in_r²SCAN_eV": 0.38, "of_which_the_change_from_the_perfect_film_eV": 0.31, "shift_with_the_hole_eV": {"r²SCAN": 0.32, "LAK": 0.31, "HSE06": 0.35}}, {"line": "Zn 2p of atom 53", "is": "the nearest metal to an H on metal", "neighbours": "O at 1.95, 1.98 and 2.12 Å; H at 1.63 Å; nearest metal In at 2.95 Å", "from_the_defect_Å": 1.63, "in_the_perfect_film": "O at 1.92, 1.96, 1.97 and 2.12 Å; nearest metal In at 2.96 Å", "moved_from_there_Å": 0.18, "initial-state_shift_in_r²SCAN_eV": 0.57, "of_which_the_change_from_the_perfect_film_eV": 0.58, "shift_with_the_hole_eV": {"r²SCAN": 0.27, "LAK": 0.23, "HSE06": 0.25}}], "other_atoms_within_4_Å": {"columns": "the atom (and its neighbours), its distance from the defect in Å, its initial-state shift in r²SCAN, and the change in that from the perfect film, in eV", "rows": ["Zn 45 (3 O and 1 H, was 5 O) 1.76 0.63 0.51", "Zn 64 (5 O, was 4 O) 2.11 -0.12 -0.14", "O 158 (In2Zn2, was In3Zn) 2.37 -0.41 -0.11", "Zn 54 (4 O) 2.71 -0.25 -0.37", "O 99 (In3) 2.71 -0.07 -0.21", "O 120 (InZn3) 2.84 0.33 0.11", "O 96 (Zn4) 2.84 0.14 0.13", "In 21 (5 O) 3.02 0.13 0.06", "O 150 (In3Zn) 3.03 -0.20 -0.08", "O 110 (In3Zn) 3.05 0.42 0.02", "In 33 (5 O) 3.09 -0.13 -0.18", "O 136 (InZn3) 3.19 0.37 0.03", "Zn 37 (4 O) 3.30 0.14 0.02", "O 147 (In2Zn2) 3.30 0.06 -0.11", "O 74 (In2Zn2) 3.37 0.01 -0.03", "O 72 (In3Zn) 3.50 -0.37 -0.10", "In 35 (6 O) 3.64 -0.27 -0.18"]}, "initial-state_shifts_in_r²SCAN_of_the_cell's_89_O": {"mean_change_from_the_perfect_film_of_the_11_within_4_Å_eV": 0.0, "greatest_eV": {"here": 0.89, "at_the_same_sites_in_the_perfect_film": 0.67}, "number_over_+0.8_eV": {"here": 1, "at_the_same_sites_in_the_perfect_film": 0}}, "rough_addition_to_the_shifts_beside_the_defect_if_it_were_alone,_with_no_background_or_free_carriers,_as_a_point_charge_in_the_film's_calculated_static_permittivity_eV": 0.18, "mean_seconds_for_one_hole_on_16_vCPUs,_with_the_last_two_starting_from_r²SCAN's_orbitals": {"the start in PBEsol": 220, "r²SCAN": 520, "LAK": 496, "HSE06": 2375}, "run_times": ["r²SCAN ground state, with core levels and field gradients, in VASP, 2 runs (162 atoms): 439 to 848 s each on 16 vCPUs (Intel Xeon).", "single points with a core hole in r²SCAN, then LAK, then HSE06, in VASP, 2 runs (162 atoms): 3,002 to 4,223 s each on 16 vCPUs (AMD EPYC).", "LAK ground state, with core levels and field gradients, in VASP (162 atoms): 573 s on 16 vCPUs (Intel Xeon).", "HSE06 ground state, with core levels and field gradients, in VASP (162 atoms): 2,668 s on 16 vCPUs (Intel Xeon)."]}